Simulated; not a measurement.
{"formula": "Cs2TlPCl6", "space_group": "Fm-3m", "property": "refractive index and optical absorption", "method": {"name": "r²SCAN with spin–orbit coupling, by independent particles, with the shift that would give HSE06's gap without the coupling, and without excitons, local fields or phonons", "program": "dft", "known_error": "In our tests it missed 15 measured gaps of compounds of Tl, Pb or Bi by 0.4 eV on average, mostly too low, and eight refractive indices were 4% too high."}, "notes": ["Each transition is smeared by 0.1 eV, which limits how well an onset is placed.", "In our tests on five halides of Tl or Pb, HSE06's gap with the coupling was 0.4 to 1.0 eV narrower than the measured one.", "The remaining notes are on the crystal's structure and ground state.", "Without spin–orbit coupling, the gap in r²SCAN+rVV10 of a halide of Tl or Pb is typically about 10% too narrow.", "With spin–orbit coupling a gap in r²SCAN+rVV10 is usually too narrow, so it needn't be nearer the real one than the gap without."], "caution": "Some of these results are doubtful; see the notes after them.", "values": {"refractive_index_at_long_wavelengths": 2.33, "electronic_permittivity": 5.44, "refractive_index_at_589_nm": 2.65, "abbe_number": null, "onset_of_direct_absorption_at_1_per_μm_eV": 1.2, "onset_above_band_gap_eV": 0.17, "onset_of_direct_absorption_at_10_per_μm_eV": 2.25, "direct_absorption_at_589_nm_per_μm": 8.3, "efficiency_of_an_ideal_solar_cell_0.5_μm_thick_by_direct_absorption_percent": 27.5}, "structure": {"cell": {"a": 10.714}, "sites": [["Cs", "8c", 0.25, 0.25, 0.25], ["Tl", "4a", 0, 0, 0], ["P", "4b", 0.5, 0.5, 0.5], ["Cl", "24e", 0.275, 0, 0]], "relaxed_in": "r²SCAN+rVV10", "starting_structure": "a calculated one from the Alexandria database"}, "ground_state": {"method": "r²SCAN+rVV10", "program": "dft", "energy_above_hull_meV_per_atom": 44, "magnetic_order": "none"}, "notes_on_the_results": {"notes": ["Every transition is moved up by 0.34 eV, which without the coupling would make the least direct gap 1.44 eV, as in HSE06. The coupling narrows r²SCAN's least direct gap by 0.41 eV, to 0.69 eV, which the shift makes 1.04 eV. It narrows r²SCAN's band gap by 0.41 eV, and the same change turns the 1.44 eV in HSE06 into 1.04 eV.", "Up to 8 eV, the mean ε₂, smoothed by 0.1 eV, has peaks of 4.9 at 3.1 eV, 3.7 at 4.4 eV and 3.2 at 5.7 eV.", "Light of 589 nm lies above the direct gap, so the index there is the real part of a complex one, which we haven't tested and which can change fast with the wavelength. The index rises by 0.0857 from 656 to 486 nm, for an Abbe number of 19.3, which doesn't count, since the crystal absorbs at or near those wavelengths.", "Sunlight (AM1.5G) offers 46.3 mA/cm² above the band gap of 1.04 eV, of which a film 500 nm thick on a mirror, with no reflection at its front, absorbs 40.3. With only the radiative loss of a perfect absorber with that gap, a film's efficiency would be 27.5%.", "Without the coupling, by the same functional and shift, absorption would reach 1 per μm at 1.46 eV, which is 0.02 eV above its band gap of 1.44 eV; at 589 nm the absorption would be 7.5 per μm and the index 2.59; a film's efficiency would be 31.5%."]}, "run_times": {"this_property": ["r²SCAN single point, 2 runs (10 atoms): 3 s (3×3×3 k-mesh) and 6 s (5×5×5 k-mesh) on 4 vCPUs.", "r²SCAN single point with band energies, 2 runs (10 atoms, 3×3×3 k-mesh): 3 s (bands at 2 k-points) and 4 s (bands at 20 k-points) on 4 vCPUs (AMD EPYC).", "HSE06 single point (10 atoms, 4×4×4 k-mesh): 7 s on 16 vCPUs (AMD EPYC).", "r²SCAN+SOC single point with band energies (10 atoms, 3×3×3 k-mesh, with a search for the band edges over many further k-points): 7 s on 16 vCPUs (Intel Xeon).", "r²SCAN+SOC single point with independent-particle optics (10 atoms, 5×5×5 k-mesh, 25×25×25 k-mesh for the optics, 186 bands): 8.1 min on 16 vCPUs (Intel Xeon).", "r²SCAN single point with independent-particle optics (10 atoms, 5×5×5 k-mesh, 25×25×25 k-mesh for the optics, 93 bands): 50 s on 16 vCPUs (Intel Xeon).", "r²SCAN single point with independent-particle optics (10 atoms, 4×4×4 k-mesh, 93 bands, k·p interpolation between the k-points): 13 s on 4 vCPUs (AMD EPYC).", "Together these used 2.5 vCPU-hours."]}}